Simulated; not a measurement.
{"film": "amorphous La₂Hf₂O₇", "guest": "Pd", "method": "Plane-wave PAW DFT in our DFT code, at Γ, in fixed periodic cells with one added atom of the guest. Many starts were proposed by a learned potential, and r²SCAN found every structure here, with a cutoff of 330 eV, coarse grids and a held total spin. Energies are single points at those structures, with a free spin and the program's search for lower electronic states, in r²SCAN, r²SCAN+rVV10 and PBEsol at 570 eV, and in HSE06 and DD-PBE0 at 510 eV. (The cutoffs are smooth, and the program's warnings quote their upper ends, 10% higher.) Another method may prefer another site, spin or path than r²SCAN's. DD-PBE0 is PBE0 with 1/ε∞ of exact exchange, here 0.24. A full shell with a wide gap was tested for a magnetic state only in r²SCAN. There is no spin–orbit coupling, and no thermal or zero-point term. A cell's highest filled and lowest empty Kohn–Sham levels are given where they lie at the guest, shifted for its images, which can put them outside the gap.", "cells": "The film is modelled by 6 periodic cells, with no surface, which were chosen from 8 for a low energy and a wide gap. First the learned potential PET-MAD-S 1.6 quenched them from the melt at a median rate of about 80 K/ps, with springs to keep hot anions from pairing. r²SCAN, in an earlier build of our DFT code, then aged each by keeping whichever of over 100 local disturbances lowered it, and r²SCAN+rVV10 relaxed it to zero stress. This record uses 2 of them.", "check_against_measurements": "We found no measured energy of solution or charge level to check these against. Ten ions' bonds in silica, two silicate glasses and As₂Se₃ were a mean of 3.7% from those in X-ray absorption, and mostly too long, which missed our mark of 3%. The measured ions have compensating charges nearby, which these lack, and six are in a glass of another composition.", "known_errors": "Cells scatter by a median 0.14 eV, and in 10 trials another seed's first search moved the stablest energy by a mean of 0.15 eV (each about 6% of a typical one), and at worst by 0.65 eV. In cells four times as large, 9 energies at charge +1 moved by a mean of 0.02 eV (about 1%), 16 at +2 by 0.10 eV (2%), and 10 at higher charges by 0.25 eV (5%), and at worst by 0.53 eV. About a tenth of charged sites have a potential that is centred away from the guest, and can be further off. VASP's r²SCAN, at the same structures, differed from 21 energies of solution by a mean of 0.04 eV (1.5%). A search twice as hard found a site over 0.1 eV lower for 16 of 81 charges, and ended that much higher for 3. Real films have rarer and deeper sites, and other defects, than a few small cells do, and their density may differ.", "film_alone": {"atoms_in_a_cell": {"Hf": 20, "La": 20, "O": 70}, "density_g_per_cm3": 7.73, "r²SCAN_permittivity_at_Γ_as_a_median_of_three_cells": {"static": 21.91, "optical": 4.13}, "gap_at_Γ_eV": {"r²SCAN": 4.1, "r²SCAN+rVV10": 4.03, "PBEsol": 3.6, "HSE06": 5.19, "DD-PBE0": 5.84}}, "definitions": "An energy of solution is that of moving one atom from its own crystal (fcc Pd, relaxed in each semilocal method on a dense mesh), or from the vacuum, to the lowest site found in a cell. Any electrons go to or from the middle of that method's gap. A real contact sets another Fermi level, and each eV higher adds the charge × 1 eV, so a negative energy needn't mean that the metal dissolves. A charge is the whole cell's, and needn't be the guest's oxidation state. Its images are corrected by Kumagai and Oba's scheme. Charges from −1 to +2 were tried. A learned potential relaxed over 100 starts in a cell, in its voids and its bonds, and at each charge r²SCAN relaxed the lowest few and some others. In cell 1 r²SCAN also started from low sites found there for Ni, Mo and Ag. In cell 2 r²SCAN also started from low sites found there for Mo and Ru. The guest replaces no atom, so a slow reaction with the film could end lower. A charge has values only if r²SCAN leaves no loose electron, hole or spin in the film in at least half of the cells, though the film's own bonds may take up or give a pair of electrons. A level under 0 or over the gap lies in a band. Two of the film's atoms count as bonded up to 0.33 Å over their covalent radii's sum, unless both are Si, Ge, B or P and they share two or more N, O or C neighbours. A bond is listed as broken or made only if their distance also changes by over 0.5 Å, and a metal's contacts with metals, Si or Ge aren't listed.", "stablest_charge_at_mid-gap": {"r²SCAN": "0", "r²SCAN+rVV10": "0", "PBEsol": "0", "HSE06": "0", "DD-PBE0": "0"}, "its_mean_energy_of_solution_eV": {"from_its_crystal": {"r²SCAN": 1.19, "r²SCAN+rVV10": 1.04, "PBEsol": 1.31}, "from_the_free_atom": {"r²SCAN": -2.91, "r²SCAN+rVV10": -3.4, "PBEsol": -3.14, "HSE06": -1.85, "DD-PBE0": -1.9}}, "references'_moments_μB": {"an_atom_of_its_crystal": {"r²SCAN": 0.4, "r²SCAN+rVV10": 0.4, "PBEsol": 0.2}}, "mean_charge_levels_over_the_valence_edge_eV": {"r²SCAN": {"+2/0": 1.55, "0/−1": 3.56}, "r²SCAN+rVV10": {"+2/0": 1.53, "0/−1": 3.56}, "PBEsol": {"+2/0": 1.4, "0/−1": 3.2}, "HSE06": {"+2/+1": 2.27, "+1/0": 2.32, "0/−1": 4.3}, "DD-PBE0": {"+2/+1": 2.58, "+1/0": 2.64, "0/−1": 4.64}}, "methods_agree_on": {"the_stablest_charge": true, "the_sign_from_its_crystal": true, "the_sign_from_the_free_atom": true}, "by_charge": {"−1": {"mean_from_its_crystal_eV": {"r²SCAN": 2.69, "r²SCAN+rVV10": 2.58, "PBEsol": 2.71}, "mean_from_the_free_atom_eV": {"r²SCAN": -1.4, "r²SCAN+rVV10": -1.86, "PBEsol": -1.74, "HSE06": -0.15, "DD-PBE0": -0.17}, "r²SCAN_lowest_sites": {"cell 1": {"from_its_crystal_eV": 2.54, "charge_correction_in_that_eV": 0.07, "film's_bonds_changed": {"broken": {"Hf–O": 1, "La–O": 9}, "made": {"Hf–O": 1, "La–O": 6}}, "neighbours_Å": "O 2.27, O 2.62, La 2.95, La 2.97, La 3.23", "guest's_Bader_charge_e": -0.52, "cell's_moment_μB": 1.0, "guest's_Hirshfeld_moment_μB": 0.36, "highest_filled_level": {"over_the_film's_valence_edge_eV": 2.39, "share_on_the_guest": 0.47}, "lowest_empty_level": {"over_the_film's_valence_edge_eV": 3.47, "share_on_the_guest": 0.44}, "atoms_within_3.6_Å_of_the_guest_xyz": "O -0.12 0.22 2.26; O 1.10 -2.35 0.38; La -0.87 2.49 -1.31; La 2.78 1.05 0.04; La -2.32 -0.31 2.01; O -2.93 -1.04 -0.11; La -0.26 -2.81 -1.57; O 1.50 2.81 -0.92; La 1.13 -1.71 2.68; O -1.59 -1.22 -2.86; O -0.54 3.36 1.09"}, "cell 2": {"from_its_crystal_eV": 2.85, "charge_correction_in_that_eV": 0.1, "film's_bonds_changed": {"broken": {"Hf–O": 1, "La–O": 3}, "made": {"La–O": 3}}, "neighbours_Å": "O 2.29, O 2.45, Hf 2.70, Hf 2.72, La 2.86, La 3.55", "guest's_Bader_charge_e": -0.5, "cell's_moment_μB": 1.0, "guest's_Hirshfeld_moment_μB": 0.3, "highest_filled_level": {"over_the_film's_valence_edge_eV": 1.84, "share_on_the_guest": 0.37}, "lowest_empty_level": {"over_the_film's_valence_edge_eV": 2.75, "share_on_the_guest": 0.37}, "atoms_within_3.6_Å_of_the_guest_xyz": "O -0.81 1.68 1.34; O -1.80 1.13 -1.22; Hf 1.20 1.40 1.97; Hf 1.86 -0.76 -1.84; O 0.01 -1.77 -2.18; La -1.66 -2.32 -0.08; Hf -2.85 1.11 0.52; O 0.02 -2.78 1.55; La -0.18 3.10 -0.70; O 1.72 2.74 0.62; O 1.06 -0.28 3.13; O 3.03 -1.47 -0.30; O 2.71 1.10 -1.75; O 3.05 0.58 1.54; La 2.40 -1.81 1.89"}}}, "0": {"mean_from_its_crystal_eV": {"r²SCAN": 1.19, "r²SCAN+rVV10": 1.04, "PBEsol": 1.31}, "mean_from_the_free_atom_eV": {"r²SCAN": -2.91, "r²SCAN+rVV10": -3.4, "PBEsol": -3.14, "HSE06": -1.85, "DD-PBE0": -1.9}, "r²SCAN_lowest_sites": {"cell 1": {"from_its_crystal_eV": 1.17, "film's_bonds_changed": {"broken": {"Hf–O": 1, "La–O": 7}, "made": {"Hf–O": 1, "La–O": 6}}, "neighbours_Å": "O 2.06, O 2.08, La 3.31", "guest's_Bader_charge_e": -0.09, "cell's_moment_μB": 0, "highest_filled_level": {"over_the_film's_valence_edge_eV": 1.06, "share_on_the_guest": 0.67}, "atoms_within_3.6_Å_of_the_guest_xyz": "O 1.37 1.31 0.82; O -1.62 -1.12 -0.67; O -1.67 2.33 -0.46; Hf -2.59 0.61 -1.43; La -1.94 -1.49 1.86; Hf 3.05 0.38 0.23; O -1.50 0.66 2.68; La 0.80 -2.16 -2.37; O 3.05 -1.54 0.48; Hf -2.22 2.16 1.54; La 0.72 3.42 -0.20; O 2.93 0.87 -1.74"}, "cell 2": {"from_its_crystal_eV": 1.21, "film's_bonds_changed": {"broken": {"Hf–O": 1, "La–O": 7}, "made": {"Hf–O": 2, "La–O": 4}}, "neighbours_Å": "O 2.12, O 2.14, La 2.89, La 3.01", "guest's_Bader_charge_e": -0.04, "cell's_moment_μB": 0, "highest_filled_level": {"over_the_film's_valence_edge_eV": 0.83, "share_on_the_guest": 0.68}, "atoms_within_3.6_Å_of_the_guest_xyz": "O 0.78 -1.25 1.52; O -0.83 1.16 -1.59; La -0.06 -1.09 -2.67; La 1.68 2.05 -1.42; O 2.85 0.46 0.88; La -1.50 -1.14 2.36; O -2.74 0.67 1.28; La -1.93 2.55 0.30; O 2.40 -0.47 -2.15; O 0.13 0.86 3.20; Hf 1.95 -0.03 2.72; O 0.34 3.54 -0.15"}}}, "+1": {"mean_from_its_crystal_eV": {"r²SCAN": 1.71, "r²SCAN+rVV10": 1.54, "PBEsol": 1.91}, "mean_from_the_free_atom_eV": {"r²SCAN": -2.38, "r²SCAN+rVV10": -2.9, "PBEsol": -2.53, "HSE06": -1.58, "DD-PBE0": -1.62}, "r²SCAN_lowest_sites": {"cell 1": {"from_its_crystal_eV": 1.67, "charge_correction_in_that_eV": 0.05, "film's_bonds_changed": "none", "neighbours_Å": "O 2.10, O 2.21, O 2.23, O 2.36, La 3.01", "guest's_Bader_charge_e": 0.46, "cell's_moment_μB": 1.0, "guest's_Hirshfeld_moment_μB": 0.68, "highest_filled_level": {"over_the_film's_valence_edge_eV": 1.02, "share_on_the_guest": 0.5}, "lowest_empty_level": {"over_the_film's_valence_edge_eV": 2.55, "share_on_the_guest": 0.63}, "atoms_within_3.6_Å_of_the_guest_xyz": "O 0.30 1.68 1.23; O 0.02 -1.85 -1.22; O -2.10 -0.75 0.15; O 2.08 0.31 -1.06; Hf 1.98 -1.81 -0.63; O 2.60 -0.89 1.17; La -1.75 -0.39 -2.42; La -1.01 -2.82 1.20; O -0.03 1.25 -3.03; La -1.81 2.63 1.09; La 1.92 2.77 -0.30; O -2.46 1.92 -1.59; La 1.76 1.07 2.95"}, "cell 2": {"from_its_crystal_eV": 1.76, "film's_bonds_changed": {"broken": {"Hf–O": 2, "La–O": 16}, "made": {"Hf–O": 1, "La–O": 17}}, "neighbours_Å": "O 2.06, O 2.19, O 2.19, La 3.29", "guest's_Bader_charge_e": 0.42, "cell's_moment_μB": 1.0, "guest's_Hirshfeld_moment_μB": 0.67, "highest_filled_level": {"over_the_film's_valence_edge_eV": 0.67, "share_on_the_guest": 0.48}, "lowest_empty_level": {"over_the_film's_valence_edge_eV": 2.13, "share_on_the_guest": 0.62}, "atoms_within_3.6_Å_of_the_guest_xyz": "O -1.71 -1.14 0.13; O 1.28 1.25 -1.26; O 0.91 0.44 1.95; O -1.04 0.07 -2.73; Hf -0.63 2.00 -2.05; O 2.90 -0.96 -0.11; O -2.19 2.04 -0.67; Hf 2.57 -0.20 -1.96; La -0.82 2.97 1.15; Hf 1.16 -1.38 2.78; Hf -2.52 -0.94 2.01; O 1.58 -2.09 -2.13; La -0.83 -2.40 -2.34; O -0.80 -1.99 2.75"}}}, "+2": {"mean_from_its_crystal_eV": {"r²SCAN": 2.2, "r²SCAN+rVV10": 2.0, "PBEsol": 2.11}, "mean_from_the_free_atom_eV": {"r²SCAN": -1.9, "r²SCAN+rVV10": -2.44, "PBEsol": -2.34, "HSE06": -1.25, "DD-PBE0": -1.28}, "r²SCAN_lowest_sites": {"cell 1": {"from_its_crystal_eV": 2.16, "charge_correction_in_that_eV": 0.24, "film's_bonds_changed": "none", "neighbours_Å": "O 2.01, O 2.05, O 2.06, O 2.07, La 3.01", "guest's_Bader_charge_e": 0.79, "cell's_moment_μB": 0, "highest_filled_level": {"over_the_film's_valence_edge_eV": -0.25, "share_on_the_guest": 0.37}, "lowest_empty_level": {"over_the_film's_valence_edge_eV": 2.15, "share_on_the_guest": 0.5}, "atoms_within_3.6_Å_of_the_guest_xyz": "O 0.24 1.56 1.24; O -0.03 -1.75 -1.06; O -1.96 -0.48 0.41; O 1.85 0.32 -0.88; Hf 1.98 -1.84 -0.50; La -1.81 -0.34 -2.38; O 2.62 -0.89 1.26; O -0.07 1.27 -2.95; La -1.04 -2.80 1.37; La 1.91 2.83 -0.18; La -1.86 2.64 1.17; O -2.48 1.95 -1.48"}, "cell 2": {"from_its_crystal_eV": 2.23, "charge_correction_in_that_eV": 0.2, "film's_bonds_changed": {"broken": {"Hf–O": 1, "La–O": 5}, "made": {"Hf–O": 1, "La–O": 6}}, "neighbours_Å": "O 1.98, O 2.04, O 2.08, O 2.10", "guest's_Bader_charge_e": 0.79, "cell's_moment_μB": 0, "highest_filled_level": {"over_the_film's_valence_edge_eV": -0.28, "share_on_the_guest": 0.45}, "lowest_empty_level": {"over_the_film's_valence_edge_eV": 2.39, "share_on_the_guest": 0.48}, "atoms_within_3.6_Å_of_the_guest_xyz": "O 0.75 -1.08 1.49; O 0.47 1.60 1.18; O -0.58 1.40 -1.42; O -0.30 -1.81 -1.01; La 0.33 -0.50 -2.89; La -1.46 -0.61 2.57; La 1.77 2.37 -0.92; Hf 1.93 0.37 2.42; O -2.66 1.08 1.36; O 3.01 0.84 0.72; O -2.37 -2.12 0.75; O 2.48 0.40 -2.13; La -1.69 2.94 0.47"}}}}, "doubts": ["Some of these results are doubtful; see the notes after them."], "notes_on_the_results": {"doubts": ["At charge +2 in cell 2, the film ends 0.08 eV lower in r²SCAN once the guest is taken out again, and that gain isn't counted."]}, "run_times": ["the guest's starting places, by geometry alone, 2 runs: 5 to 9 s each on 4 vCPUs (AMD EPYC 9755).", "relaxations with a learned potential, and not DFT, 16 runs (111 atoms): 5 to 16 s each on one shared H100.", "relaxations at each charge, in r²SCAN at the searches' cutoff, in our DFT code, 2 runs (111 atoms): 178 to 210 s each on one H100.", "relaxations at each charge, in r²SCAN at the searches' cutoff, in our DFT code, 10 runs (111 atoms): 1,266 to 2,013 s each on 4 vCPUs (AMD EPYC 9755).", "relaxations of the film with the guest taken out, in r²SCAN at the searches' cutoff, in our DFT code, 5 runs (110 atoms): 298 to 866 s each on 4 vCPUs (AMD EPYC 9755).", "single points in r²SCAN, with the search for lower states, in our DFT code, 5 runs (110 atoms): 152 to 589 s each on 8 vCPUs (AMD EPYC 9755).", "single points in r²SCAN, then r²SCAN+rVV10, then PBEsol, with the search for lower states, in our DFT code, 10 runs (110 to 111 atoms): 383 to 877 s each on 8 vCPUs (AMD EPYC 9755, Intel Xeon).", "single points in HSE06, then DD-PBE0, with the search for lower states, in our DFT code, 10 runs (110 to 111 atoms): 18 to 62 s each on one H100.", "the free atom in r²SCAN, in our DFT code (1 atoms): 465 s on 8 vCPUs (AMD EPYC).", "the free atom in r²SCAN+rVV10, in our DFT code (1 atoms): 400 s on 8 vCPUs (AMD EPYC).", "the free atom in PBEsol, in our DFT code (1 atoms): 123 s on 8 vCPUs (AMD EPYC).", "the free atom in HSE06, in our DFT code (1 atoms): 120 s on 8 vCPUs (AMD EPYC).", "the free atom in DD-PBE0, in our DFT code (1 atoms): 157 s on 8 vCPUs (Intel Xeon).", "the guest's own crystal, relaxed in r²SCAN, in our DFT code (1 atoms): 10 s on 8 vCPUs (AMD EPYC).", "the guest's own crystal, relaxed in r²SCAN+rVV10, in our DFT code (1 atoms): 13 s on 8 vCPUs (AMD EPYC).", "the guest's own crystal, relaxed in PBEsol, in our DFT code (1 atoms): 11 s on 8 vCPUs (AMD EPYC)."]}